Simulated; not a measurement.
{"formula": "TiP2O7", "space_group": "Pa-3", "property": "refractive index and optical absorption", "method": {"name": "r²SCAN by independent particles, moved to HSE06's gap, without excitons, local fields, phonons or spin–orbit coupling", "program": "dft", "known_error": "In our tests on 54 crystals with direct gaps over 1.2 eV, it missed the refractive index measured below the gap by 3% on average, while Abbe numbers were about a quarter too high, and absorption near the edge was often only half the measured."}, "notes": ["The onsets share the error of HSE06's gap. In our tests on 35 oxides of early transition metals to which it gave over 4 eV, HSE06's gap was always wider than the measured one, mostly an edge of absorption, by 1.0 eV on average.", "The remaining notes are on the crystal's structure and ground state.", "A real form can lie above another if it is made at high pressure or temperature. DFT can also misrank two forms, as r²SCAN puts rutile above anatase, and hcp Co above bcc.", "In a wide-gap oxide of Ti, V, Nb, Ta, Mo or W, the gap in r²SCAN is typically 0 to 15% below the measured edge of absorption, by our tests."], "structure": {"cell": {"a": 8.142}, "sites": [["Ti", "4a", 0, 0, 0], ["P", "8c", 0.3883, 0.3883, 0.3883], ["O", "4b", 0.5, 0.5, 0.5], ["O", "24d", 0.0583, 0.7129, 0.4147]], "relaxed_in": "r²SCAN", "starting_structure": "a calculated one from the Materials Project"}, "values": {"refractive_index_at_long_wavelengths": 1.76, "electronic_permittivity": 3.11, "refractive_index_at_589_nm": 1.81, "abbe_number": 22, "onset_of_direct_absorption_at_1_per_μm_eV": 4.71, "onset_above_band_gap_eV": 0.15, "onset_of_direct_absorption_at_10_per_μm_eV": 4.83, "direct_absorption_at_589_nm_per_μm": 0, "efficiency_of_an_ideal_solar_cell_0.5_μm_thick_by_direct_absorption_percent": 0.0}, "ground_state": {"method": "r²SCAN", "program": "dft", "energy_above_hull_meV_per_atom": 26, "magnetic_order": "none"}, "notes_on_the_results": {"notes": ["Every transition is moved up by 1.27 eV, which makes the least direct gap 4.62 eV, as in HSE06. The band gap in HSE06 is 4.56 eV, and without phonons nothing is absorbed between the two.", "The transition across r²SCAN's least direct gap, at Γ, is forbidden or nearly so: its Kane energy 2|p|²/m is under 0.01 eV. The first transition at that point whose mean Kane energy is 1 eV or more lies 0.33 eV higher.", "Up to 12 eV, the mean ε₂, smoothed, has peaks of 7.2 at 5.1 eV, 1.0 at 9.2 eV and 1.3 at 10.1 eV.", "The remaining notes are on the crystal's structure and ground state.", "The crystal lies 26 meV per atom above another structure of this formula, one built by analogy with a form of TiAs₂O₇, in space group P2_1/c."]}, "run_times": {"this_property": ["HSE06 single point with band energies (40 atoms, 3×3×3 k-mesh, bands at 2 k-points): 40 s on 16 vCPUs (AMD EPYC).", "r²SCAN single point with independent-particle optics, 2 runs (40 atoms, 32 k-points): 24 s (1 k-point for the optics, 82 empty bands) and 7.2 min (137 empty bands) on 4 vCPUs (AMD EPYC).", "Together these used 41 vCPU-minutes."]}}